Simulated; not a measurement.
{"formula": "Ga2Ti2O7", "space_group": "P2_1/c", "property": "phonon spectrum", "method": {"name": "harmonic phonons by finite displacements in r²SCAN", "program": "The DFT code for the forces and phonopy 4.13 for the interpolation, with our own scripts for the force constants and sums", "known_error": "In our tests of r²SCAN on insulators without moments, the highest optical frequency at Γ, without any longitudinal shift, was typically 1.3% from the measured one (91 crystals) and the entropy at 298 K 1.2% (62), with nine in ten within about 6 and 4%, but one soft polar mode was 30% too low."}, "notes": ["The force constants are from frozen waves at 8 distinct wavevectors, on a superlattice that is at least 10 Å across.", "The LO–TO splitting is from Born charges and ε∞ found by perturbation theory with r²SCAN.", "The optical frequencies at Γ are without the shift of the longitudinal modes.", "The sums over the modes are given whether or not the crystal survives to each temperature, and leave out anharmonicity and thermal expansion.", "An instability between the calculated wavevectors could be missed, as could a weak one to a uniform strain.", "The Debye temperature is that of a Debye spectrum with the same mean frequency, and can lie far from the usual one, which rests on the sound waves.", "Wavevectors q are in the reciprocal axes of the conventional cell.", "The remaining notes are on the crystal's structure and ground state.", "In a wide-gap oxide of Ti, V, Nb, Ta, Mo or W, the gap in r²SCAN is typically 0 to 15% below the measured edge of absorption, by our tests."], "caution": "Some of these results are doubtful; see the notes after them.", "values": {"has_imaginary_modes": null, "highest_frequency_cm-1": 1018, "optical_frequencies_at_gamma_cm-1": [40, 56, 81, 85, 108, 116, 126, 135, 154, 154, 161, 162, 166, 174, 198, 199, 220, 228, 251, 258, 267, 271, 276, 285, 289, 295, 296, 309, 322, 339, 342, 356, 365, 369, 377, 383, 397, 408, 437, 439, 477, 478, 496, 512, 522, 527, 546, 551, 569, 590, 596, 601, 715, 716, 733, 740, 756, 785, 831, 866, 868, 920, 1011], "highest_longitudinal_frequency_at_gamma_cm-1": 1018, "frequencies_at_zone_boundary_cm-1": {"q = (0, 1/2, 0)": [13, 13, 50, 50, 64, 64, 99, 99, 120, 120, 144, 144, 154, 154, 180, 180, 192, 192, 197, 197, 241, 241, 254, 254, 269, 269, 276, 276, 309, 309, 329, 329, 343, 343, 357, 357, 372, 372, 383, 383, 436, 436, 452, 452, 495, 495, 516, 516, 545, 545, 573, 573, 596, 596, 690, 690, 734, 734, 743, 743, 820, 820, 867, 867, 1012, 1012], "q = (1/2, 1/2, 0)": [55, 55, 92, 92, 101, 101, 117, 117, 131, 131, 155, 155, 170, 170, 180, 180, 199, 199, 216, 216, 235, 235, 251, 251, 275, 275, 288, 288, 297, 297, 303, 303, 326, 326, 366, 366, 391, 391, 408, 408, 434, 434, 464, 464, 503, 503, 514, 514, 529, 529, 538, 538, 604, 604, 625, 625, 739, 739, 760, 760, 853, 853, 889, 889, 949, 949], "q = (0, 0, 1/2)": [58, 58, 87, 87, 98, 98, 126, 126, 143, 143, 147, 147, 162, 162, 181, 181, 199, 199, 219, 219, 232, 232, 251, 251, 266, 266, 289, 289, 306, 306, 319, 319, 339, 339, 351, 351, 376, 376, 432, 432, 458, 458, 472, 472, 487, 487, 511, 511, 525, 525, 540, 540, 594, 594, 639, 639, 739, 739, 768, 768, 847, 847, 887, 887, 948, 948], "q = (1/2, 0, 0)": [60, 70, 72, 84, 94, 100, 113, 118, 141, 144, 150, 150, 152, 165, 184, 184, 193, 202, 206, 221, 238, 240, 266, 267, 274, 281, 283, 293, 294, 298, 303, 311, 323, 335, 344, 356, 384, 386, 389, 428, 435, 452, 456, 472, 496, 507, 516, 518, 527, 528, 537, 542, 579, 613, 613, 659, 706, 738, 765, 799, 825, 856, 887, 903, 926, 963], "q = (0, 1/2, 1/2)": [67, 67, 94, 94, 95, 95, 115, 115, 126, 126, 162, 162, 175, 175, 178, 178, 195, 195, 215, 215, 234, 234, 238, 238, 275, 275, 287, 287, 315, 315, 316, 316, 337, 337, 351, 351, 377, 377, 432, 432, 457, 457, 473, 473, 493, 493, 496, 496, 528, 528, 545, 545, 593, 593, 641, 641, 732, 732, 770, 770, 854, 854, 876, 876, 953, 953], "q = (1/2, 1/2, 1/2)": [67, 67, 97, 97, 99, 99, 114, 114, 124, 124, 134, 134, 173, 173, 188, 188, 200, 200, 216, 216, 222, 222, 248, 248, 272, 272, 297, 297, 303, 303, 324, 324, 354, 354, 363, 363, 394, 394, 432, 432, 452, 452, 470, 470, 488, 488, 508, 508, 530, 530, 547, 547, 593, 593, 611, 611, 738, 738, 793, 793, 807, 807, 894, 894, 940, 940], "q = (1/2, 0, 1/2)": [67, 67, 92, 92, 100, 100, 133, 133, 135, 135, 143, 143, 163, 163, 167, 167, 192, 192, 217, 217, 222, 222, 264, 264, 267, 267, 280, 280, 307, 307, 338, 338, 360, 360, 362, 362, 389, 389, 434, 434, 447, 447, 472, 472, 489, 489, 513, 513, 522, 522, 544, 544, 593, 593, 614, 614, 738, 738, 794, 794, 806, 806, 894, 894, 941, 941]}, "dispersion_cm-1": {"(ζ, 0, 0)": {"ζ = 0": [0, 0, 0, 40, 56, 81, 86, 108, 116, 126, 135, 154, 154, 161, 166, 166, 174, 198, 203, 225, 228, 251, 258, 267, 276, 276, 285, 289, 295, 296, 309, 322, 342, 356, 358, 365, 376, 377, 383, 408, 416, 437, 443, 477, 478, 496, 512, 522, 527, 546, 551, 569, 596, 601, 678, 716, 733, 740, 756, 773, 785, 866, 868, 903, 920, 1014], "ζ = 1/4*": [39, 45, 67, 71, 86, 94, 103, 117, 124, 132, 137, 150, 156, 156, 172, 177, 179, 200, 201, 227, 233, 249, 264, 267, 268, 275, 280, 283, 287, 304, 307, 327, 339, 349, 355, 360, 376, 380, 386, 422, 434, 436, 446, 478, 486, 502, 508, 523, 530, 531, 546, 567, 590, 605, 637, 669, 720, 746, 764, 788, 810, 861, 874, 905, 924, 990], "ζ = 1/2": [60, 70, 72, 84, 94, 100, 113, 118, 141, 144, 150, 150, 152, 165, 184, 184, 193, 202, 206, 221, 238, 240, 266, 267, 274, 281, 283, 293, 294, 298, 303, 311, 323, 335, 344, 356, 384, 386, 389, 428, 435, 452, 456, 472, 496, 507, 516, 518, 527, 528, 537, 542, 579, 613, 613, 659, 706, 738, 765, 799, 825, 856, 887, 903, 926, 963]}, "(0, ζ, 0)": {"ζ = 0": [0, 0, 0, 40, 56, 81, 85, 108, 116, 128, 135, 154, 154, 161, 162, 167, 174, 198, 199, 220, 228, 251, 259, 267, 271, 285, 287, 289, 296, 296, 309, 322, 339, 342, 356, 365, 369, 377, 384, 397, 408, 437, 439, 478, 491, 496, 512, 522, 543, 546, 569, 579, 590, 601, 676, 715, 716, 734, 740, 756, 807, 831, 866, 868, 1011, 1014], "ζ = 1/4*": [8, 27, 27, 49, 63, 75, 77, 103, 119, 124, 145, 151, 153, 162, 165, 178, 181, 194, 196, 207, 239, 245, 260, 260, 267, 277, 278, 282, 302, 305, 320, 326, 340, 346, 352, 366, 367, 376, 383, 388, 424, 438, 441, 469, 493, 496, 513, 520, 544, 546, 570, 577, 592, 599, 680, 702, 728, 734, 740, 752, 811, 828, 866, 868, 1011, 1013], "ζ = 1/2": [13, 13, 50, 50, 64, 64, 99, 99, 120, 120, 144, 144, 154, 154, 180, 180, 192, 192, 197, 197, 241, 241, 254, 254, 269, 269, 276, 276, 309, 309, 329, 329, 343, 343, 357, 357, 372, 372, 383, 383, 436, 436, 452, 452, 495, 495, 516, 516, 545, 545, 573, 573, 596, 596, 690, 690, 734, 734, 743, 743, 820, 820, 867, 867, 1012, 1012]}, "(0, 0, ζ)": {"ζ = 0": [0, 0, 0, 40, 56, 81, 85, 108, 116, 126, 135, 154, 154, 161, 166, 170, 174, 198, 200, 228, 235, 251, 258, 267, 274, 276, 289, 289, 295, 296, 309, 322, 342, 346, 356, 365, 371, 377, 383, 399, 408, 437, 463, 477, 478, 511, 512, 522, 527, 546, 551, 569, 596, 601, 642, 716, 733, 740, 756, 777, 785, 866, 868, 897, 920, 1013], "ζ = 1/4*": [30, 41, 55, 76, 87, 97, 111, 121, 135, 137, 142, 149, 149, 156, 175, 181, 185, 191, 199, 229, 232, 245, 245, 257, 267, 268, 288, 295, 305, 308, 312, 332, 343, 347, 352, 359, 375, 383, 395, 406, 419, 449, 460, 477, 493, 503, 515, 522, 526, 529, 551, 554, 594, 597, 639, 668, 733, 750, 756, 775, 816, 863, 873, 895, 926, 988], "ζ = 1/2": [58, 58, 87, 87, 98, 98, 126, 126, 143, 143, 147, 147, 162, 162, 181, 181, 199, 199, 219, 219, 232, 232, 251, 251, 266, 266, 289, 289, 306, 306, 319, 319, 339, 339, 351, 351, 376, 376, 432, 432, 458, 458, 472, 472, 487, 487, 511, 511, 525, 525, 540, 540, 594, 594, 639, 639, 739, 739, 768, 768, 847, 847, 887, 887, 948, 948]}}, "density_of_states": {"bin_width_cm-1": 100, "percent_of_modes": [8, 19, 16, 15, 11, 12, 4, 6, 6, 3, 0]}, "mean_frequency_cm-1": 392, "mean_frequency_by_element_cm-1": {"Ga": 232, "Ti": 367, "O": 445}, "debye_temperature_of_the_mean_frequency_K": 753, "widest_gap_cm-1": 0, "zero_point_energy_meV_per_atom": 73.0, "vibrational_free_energy_meV_per_atom": {"50 K": 73, "100 K": 71, "200 K": 62, "298 K": 46, "600 K": -37, "1000 K": -202}, "vibrational_entropy_J_per_K_mol_atoms": {"50 K": 1.4, "100 K": 4.9, "200 K": 12.3, "298 K": 18.9, "600 K": 33.4, "1000 K": 45.4}, "isochoric_heat_capacity_J_per_K_mol_atoms": {"50 K": 2.9, "100 K": 7.5, "200 K": 14.3, "298 K": 18.2, "600 K": 22.7, "1000 K": 24.1}, "isochoric_specific_heat_at_298_K_J_per_g_K": 0.578, "mean_on_site_force_constant_N_per_m": {"Ga": 298, "Ti": 533, "O": 246}, "rms_displacement_along_one_axis_at_298_K_Å": null, "rms_displacement_along_one_axis_at_0_K_Å": null, "rms_displacement_by_axis_at_298_K_Å": null}, "structure": {"cell": {"a": 5.208, "b": 9.813, "c": 5.453, "beta": 98.59}, "sites": [["Ga", "4e", 0.3328, 0.187, 0.6557], ["Ti", "4e", 0.1673, 0.6167, 0.3273], ["O", "2a", 0, 0, 0], ["O", "4e", 0.0962, 0.2239, 0.3457], ["O", "4e", 0.3093, 0.001, 0.647], ["O", "4e", 0.431, 0.7172, 0.5244]], "relaxed_in": "r²SCAN", "starting_structure": "a calculated one from the Alexandria database"}, "ground_state": {"method": "r²SCAN", "program": "dft", "energy_above_hull_meV_per_atom": 97, "magnetic_order": "none"}, "notes_on_the_results": {"notes": ["No mode is imaginary at the wavevectors that were calculated. Between them the interpolation dips to 10i cm⁻¹ in a few modes, which is probably its own error. Calculated directly at q = (1/6, 0, −1/6), where it gave 10i, the lowest mode is 18 cm⁻¹.", "The mode of 13 cm⁻¹ at q = (0, 1/2, 0) is within the calculation's noise of zero, and so might be imaginary.", "The zone's boundary is listed only where a wave doubles the cell. The softest mode there has 41% of its kinetic energy on Ti, 33% on O and 26% on Ga.", "The spectrum has no gap wider than 6 cm⁻¹.", "The displacements are unsettled and may be far off, and the sums at 50 to 200 K are less sure than the rest, since they rest on the longest waves, which the interpolation makes too soft.", "The dispersion's lines are in the reciprocal axes of the conventional cell, and run from Γ up to the wave that doubles the primitive cell. A point with * is interpolated, which is least sure for the lowest branches, and can make a real mode imaginary. At ζ = 0 the longitudinal modes have their shift for that direction. Here the interpolation may well make the lowest modes too soft."]}, "run_times": {"this_property": ["r²SCAN single point, 38 runs (22 atoms, 48 k-points): 19 to 43 s each on 4 vCPUs (AMD EPYC), summing to 21 min.", "r²SCAN single point, 139 runs: from 16 s (44 atoms, 24 k-points) to 97 s (132 atoms, 8 k-points) on 16 vCPUs (AMD EPYC), summing to 68 min.", "r²SCAN DFPT permittivity and Born charges with their ground state (22 atoms, 40 k-points, further k-points of its own for the field's response): 18 s on 16 vCPUs (AMD EPYC).", "phonopy, phonon spectrum and thermal properties from given force constants (22 atoms): 8 s on 4 vCPUs (AMD EPYC).", "phonopy, phonon density of states from given force constants (22 atoms): 4 s on 4 vCPUs (AMD EPYC).", "phonopy, phonon dispersion from given force constants (22 atoms): 3 s on 4 vCPUs (AMD EPYC).", "Together these used 20 vCPU-hours."]}}